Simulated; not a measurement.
{"formula": "SrSiO3", "space_group": "Pna2_1", "property": "refractive index and optical absorption", "method": {"name": "r²SCAN by independent particles, moved to HSE06's gap, without excitons, local fields, phonons or spin–orbit coupling", "program": "dft", "known_error": "In our tests on 54 crystals with direct gaps over 1.2 eV, it missed the refractive index measured below the gap by 3% on average, while Abbe numbers were about a quarter too high, and absorption near the edge was often only half the measured."}, "notes": ["The onsets share the error of HSE06's gap. In our tests on 19 crystals other than halides to which it gave over 6 eV, HSE06 missed the measured gap, mostly an edge of absorption, by 0.65 eV on average, and was usually too narrow.", "The remaining notes are on the crystal's structure and ground state.", "The gap in r²SCAN is typically 20 to 30% too narrow, by our tests."], "caution": "The crystal's structure or ground state is in some doubt; see the notes after the results.", "values": {"refractive_index_at_long_wavelengths": 1.55, "electronic_permittivity": 2.39, "refractive_index_at_589_nm": 1.56, "refractive_index_at_589_nm_by_polarisation": {"along a": 1.57, "along b": 1.56, "along c": 1.54}, "birefringence_at_long_wavelengths": 0.027, "birefringence_at_589_nm": 0.028, "abbe_number": 65, "onset_of_direct_absorption_at_1_per_μm_eV": 6.88, "onset_above_band_gap_eV": 0.82, "onset_of_direct_absorption_at_10_per_μm_eV": 7.7, "direct_absorption_at_589_nm_per_μm": 0, "efficiency_of_an_ideal_solar_cell_0.5_μm_thick_by_direct_absorption_percent": 0.0}, "measured": ["Measured on SrSiO3 (monoclinic): refractive index 1.599 (at 589 nm, smaller of two listed indices).", "Measured on SrSiO3 (hexagonal Sr3Si3O9): refractive index 1.599 (single crystal, at 589 nm, in the basal plane).", "Measured on SrSiO3 (C2/c): refractive index 1.637 (at 589 nm, along c).", "Measured on SrSiO3 (C2/c): refractive index 1.599 (at 589 nm, in the basal plane).", "Measured on SrSiO3 (hexagonal Sr3Si3O9): refractive index 1.634 (single crystal, at 656.3 nm, along c).", "Measured on SrSiO3 (amorphous): refractive index 1.633 (at 589 nm)."], "structure": {"cell": {"a": 6.445, "b": 11.327, "c": 4.688}, "sites": [["Sr", "4a", 0.0908, 0.1326, 0], ["Si", "4a", 0.1404, 0.4682, 0.0655], ["O", "4a", 0.0793, 0.5028, 0.3993], ["O", "4a", 0.1659, 0.0527, 0.4878], ["O", "4a", 0.2066, 0.3327, 0.037]], "relaxed_in": "r²SCAN", "starting_structure": "a calculated one from the Alexandria database"}, "ground_state": {"method": "r²SCAN", "program": "dft", "energy_above_hull_meV_per_atom": 75, "magnetic_order": "none"}, "notes_on_the_results": {"notes": ["Every transition is moved up by 1.09 eV, which makes the least direct gap 6.06 eV, as in HSE06. That is also its band gap.", "The transition across r²SCAN's least direct gap, at Γ, is forbidden or nearly so: its Kane energy 2|p|²/m is under 0.01 eV. The first transition at that point whose mean Kane energy is 1 eV or more lies 1.07 eV higher.", "Direct absorption that is under 1 per μm, but can still matter in a thick piece, begins at the least direct gap of 6.06 eV.", "Some polarisation reaches 1 per μm at 6.24 eV, and at 7.10 eV all of them do, a spread of 0.85 eV. By axis, it is first reached at 7.10 eV along a, 6.24 eV along b and 6.98 eV along c.", "Up to 13 eV, the mean ε₂, smoothed by 0.1 eV, has peaks of 2.3 at 10.0 eV and 2.9 at 11.2 eV.", "The remaining notes are on the crystal's structure and ground state.", "The crystal lies 75 meV per atom above another structure of this formula, a measured one (COD 2006166) in space group C2/c."]}, "run_times": {"this_property": ["HSE06 single point with band energies (20 atoms, 18 k-points, bands at 7 k-points): 21 s on 16 vCPUs (AMD EPYC).", "r²SCAN single point with independent-particle optics (20 atoms, 60 k-points, 30-point k-mesh for the optics, 153 bands, k·p interpolation between the k-points): 74 s on 4 vCPUs (AMD EPYC).", "r²SCAN single point with independent-particle optics (20 atoms, 60 k-points, 1 k-point for the optics, 62 empty bands): 49 s on 4 vCPUs (AMD EPYC).", "Together these used 14 vCPU-minutes."]}}